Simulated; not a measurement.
{"formula": "Cs2NaSmCl6", "space_group": "Fm-3m", "property": "Raman spectrum", "method": {"name": "harmonic modes at Γ, from force constants by displacements in r²SCAN+rVV10, and Born charges and Raman tensors by perturbation theory in r²SCAN, with Placzek's formula for a powder's areas at 532 nm and 300 K, off resonance", "program": "Our DFT code, with our own scripts for the modes, their symmetries and their areas", "known_error": "In our tests on 40 insulators, half of 110 measured Raman lines were met within 1.4%, and nine in ten within 7%; the line of largest area was the one that is measured strongest in 8 of 10 crystals (whose spectra we took from memory), and no efficiency was set against a measured one."}, "notes": ["Strongest means of largest area. Widths aren't calculated, and a narrow line may stand taller.", "Only a few kinds of bond are examined in naming a mode's motion, so it may also stretch others.", "Our tests of these vibrations against measurement had no crystal with a partly filled 4f shell in the core.", "The remaining notes are on the crystal's structure and ground state.", "Sm is calculated as trivalent, with its 4f electrons held in the core, so their moment and levels are left out. Its PAW file is pslibrary's, regenerated with an added f projector that was set by agreement with VASP.", "Sm's empty 4f level may really lie below the conduction band, and narrow the gap.", "The gap in r²SCAN+rVV10 is usually too narrow, unless a real 4f level lies inside it."], "caution": "Some of these results are doubtful; see the notes after them.", "structure": {"cell": {"a": 10.742}, "sites": [["Cs", "8c", 0.25, 0.25, 0.25], ["Na", "4a", 0, 0, 0], ["Sm", "4b", 0.5, 0.5, 0.5], ["Cl", "24e", 0.2511, 0, 0]], "relaxed_in": "r²SCAN+rVV10", "starting_structure": "a calculated one from the Materials Project"}, "values": {"lines_allowed_by_symmetry": 4, "strongest_line_cm-1": 117, "strongest_line_percent_of_area": 80, "strongest_line_efficiency_1e-9_per_cm_per_sr": 120, "total_efficiency_1e-9_per_cm_per_sr": 150, "lines": [{"frequency_cm-1": 44, "symmetry": "T2g", "area_percent_of_strongest": null, "kinetic_energy_and_motion": "Cs 100%"}, {"frequency_cm-1": 117, "symmetry": "T2g", "area_percent_of_strongest": 100, "kinetic_energy_and_motion": "Cl 100%; bends SmCl₆ groups"}, {"frequency_cm-1": 241, "symmetry": "Eg", "area_percent_of_strongest": 6, "kinetic_energy_and_motion": "Cl 100%; stretches Sm–Cl antisymmetrically"}, {"frequency_cm-1": 295, "symmetry": "A1g", "area_percent_of_strongest": 19, "kinetic_energy_and_motion": "Cl 100%; stretches Sm–Cl symmetrically"}], "optical_modes_by_where_symmetry_allows_them": {"Raman": "A1g + Eg + 2T2g", "infrared": "4T1u", "neither Raman nor infrared": "T1g + T2u"}, "mean_electronic_permittivity": 2.69}, "ground_state": {"method": "r²SCAN+rVV10", "program": "our DFT code", "energy_above_hull_meV_per_atom": 0, "magnetic_order_without_4f_moments": "none"}, "notes_on_the_results": {"notes": ["Its lines under 50 cm⁻¹ aren't counted among the strongest, in the shares or in the efficiencies. They lie close to the laser's own line, and their areas go nearly as the inverse square of an unsure frequency. As calculated, and in percent of the strongest line above 50 cm⁻¹, the area is 24 at 44 cm⁻¹.", "The lowest frequency is too near zero to tell whether the crystal would distort, since for such a vibration a real one under 21 cm⁻¹ can't be told from an imaginary one.", "An imaginary mode, T1g at 10i cm⁻¹, isn't Raman-active, and so isn't among the lines.", "Its harmonic spectrum, by frozen waves, leaves it unsettled whether any mode is imaginary. The lowest came out at 10i cm⁻¹ at Γ."]}, "run_times": {"this_property": ["Our DFT code, r²SCAN+rVV10 finite-difference Γ-point phonons with their ground state (10 atoms, 3×3×3 k-mesh): 3.8 min on 16 vCPUs (AMD EPYC).", "Our DFT code, r²SCAN DFPT permittivity and Born charges with their ground state (10 atoms, 3×3×3 k-mesh, 4×4×4 k-mesh for the field's response in a reduced basis, 8×8×8 k-mesh for the sum of the electric susceptibility): 2.6 min on 4 vCPUs (AMD EPYC).", "Our DFT code, r²SCAN DFPT Raman tensors and χ⁽²⁾ with their ground state (10 atoms, 2×2×2 k-mesh, 4×4×4 k-mesh for the field's response in a reduced basis): 10 min on 16 vCPUs (Intel Xeon).", "Together these used 3.9 vCPU-hours."]}}